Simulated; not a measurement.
{"formula": "NdFe4B4", "space_group": "P4_2/n", "property": "magnetic ground state among collinear orders", "method": {"name": "r²SCAN", "program": "our DFT code", "known_error": "On metals of V to Ni other than oxides and halides in our tests, it told rightly whether a magnet has a net moment or is an antiferromagnet in 82 of 96, made strong magnets' net moments 14% too large on average, and gave moments to 13 of 22 that have no magnetic order. Its competing phases and elements may have used one too. Put on one zero, their energies agreed within 0.13 meV per atom in nine of ten, but about one magnetic run in fifty ended in another state."}, "notes": ["The moments are spins alone, and a site's is that within a sphere whose radius is about 0.4 of its atom's shortest bond.", "Nd is calculated as trivalent, with its 4f electrons held in the core, so their moment and levels are left out. Its PAW file is pslibrary's, regenerated with an added f projector that was set by agreement with VASP.", "r²SCAN puts the magnetic metals Cr, Fe and Co too low in energy beside many of their compounds, so one that has been made can seem unstable, most of all where that element is among its competing phases.", "r²SCAN can give a metal moments that are too large, or that the real one lacks, and can choose the wrong order."], "caution": "Some of these results are doubtful; see the notes after them.", "values": {"magnetic_order_without_4f_moments": "antiferromagnetic", "kind_of_order_is_decided_in_this_method": true, "net_moment_without_4f_moments_μB_per_formula_unit": 0.0, "site_moments_without_4f_moments_μB": {"Nd": [0.04, -0.04], "Fe": [1.82, -1.82]}, "list_of_orders": [{"order": "the ground state's order (spins opposed in all of the Fe–Fe pairs at 2.52 Å, half at 2.62 Å, none at 2.69 Å and all at 3.91 Å)", "energy_meV_per_magnetic_atom": -102}, {"order": "spins opposed in all of the Fe–Fe pairs at 2.52 Å, half at 2.62 Å, none at 2.69 Å and none at 3.91 Å", "energy_meV_per_magnetic_atom": -72}, {"order": "spins opposed in none of the Fe–Fe pairs at 2.52 Å, half at 2.62 Å, none at 2.69 Å and half at 3.91 Å", "energy_meV_per_magnetic_atom": -46}, {"order": "spins opposed in none of the Fe–Fe pairs at 2.52 Å, none at 2.62 Å, all at 2.69 Å and all at 3.91 Å", "energy_meV_per_magnetic_atom": -42}, {"order": "parallel spins (1.2 μB on Fe)", "energy_meV_per_magnetic_atom": 0}]}, "structure": {"origin_choice": 2, "cell": {"a": 7.112, "c": 3.865}, "sites": [["Nd", "2a", 0.25, 0.25, 0.25], ["Fe", "8g", 0.1154, 0.6332, 0.1352], ["B", "8g", 0.0508, 0.9175, 0.1392]], "relaxed_in": "r²SCAN", "starting_structure": "a calculated one from the Materials Project"}, "ground_state": {"method": "r²SCAN", "program": "our DFT code", "energy_above_hull_meV_per_atom": 87}, "notes_on_the_results": {"notes": ["By their coarse meshes of k-points, the list's energies can be several meV off.", "Such an estimate is often off by about 30 meV per atom. The estimate rests on a structure that a learned potential relaxed, and DFT didn't.", "Spins are opposed in all of the Fe–Fe pairs at 2.54 Å and in half at 2.64 Å.", "This is the lowest state found from 35 collinear starts. The list's distances and energies, per Fe, are from rougher runs with fewer k-points, on the structure relaxed from parallel spins. With the two compared states relaxed and with the full k-points, this state lies 112 meV per Fe below parallel spins. The list leaves out further states, from −30 up."]}}